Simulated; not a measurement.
{"formula": "ScTaAl4", "space_group": "F-43m", "property": "plasma frequency and Fermi velocity", "method": {"name": "r²SCAN", "program": "The DFT code and BoltzTraP2 26.3.1", "known_error": "In our tests on 28 metals, its plasma frequencies missed the measured ones by 13% in the median and were mostly too high, most of all in the magnets Fe and FeSn, at 1.7 and 2.6 times the measured."}, "notes": ["BoltzTraP2 interpolated the bands from 1140 irreducible k-points. The sums over the Fermi surface are at 300 K, without spin–orbit coupling. The plasma frequency is Drude's, unscreened. All electrons are taken to have one mean free path λ, which isn't calculated. Correlations that make electrons heavier are left out."], "caution": "Some of these results are doubtful; see the notes after them.", "values": {"plasma_frequency_eV": 1.05, "rms_fermi_velocity_1e5_m_per_s": 2.99, "resistivity_times_mean_free_path_1e-16_ohm_m2": 178}, "structure": {"cell": {"a": 7.35}, "sites": [["Sc", "4a", 0, 0, 0], ["Ta", "4c", 0.25, 0.25, 0.25], ["Al", "16e", 0.6246, 0.6246, 0.6246]], "relaxed_in": "r²SCAN", "starting_structure": "a calculated one from the Alexandria database"}, "ground_state": {"method": "r²SCAN", "program": "dft", "energy_above_hull_meV_per_atom": 44, "magnetic_order": "none"}, "notes_on_the_results": {"notes": ["On their own k-mesh, these sums have 0.078 states per eV and atom at the Fermi level.", "In this method it has few carriers, whose number rests on a slight overlap of the bands, so these figures are only rough.", "The remaining notes are on the crystal's structure and ground state.", "Spin–orbit coupling takes the ground state's density of states at the Fermi level from 0.10 to 0.03 per eV per atom."]}, "run_times": {"this_property": ["r²SCAN single point with band energies, 7 runs (6 atoms, 432 k-points): from 5 s (bands at 35 k-points) to 21 s (bands at 320 k-points) on 4 vCPUs (AMD EPYC), summing to 88 s.", "r²SCAN single point with band energies, 2 runs (6 atoms, 432 k-points): 5 s (bands at 455 k-points) and 12 s (bands at 1,140 k-points) on 16 vCPUs (AMD EPYC).", "BoltzTraP2, band interpolation and Boltzmann transport, 5 runs (6 atoms, 5 bands): from 3 s (35 irreducible k-points) to 21 s (1,140 irreducible k-points) on 4 vCPUs (Intel Xeon), summing to 40 s.", "Together these used 13 vCPU-minutes."]}}